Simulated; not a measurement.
{"step": "Rh(CH2CHCH2)3* → Rh(CH2CHCH2)2(CH2CHCH)* + H*", "covered_by": "H*, 8 in the cell, or 5.1 a nm²", "face": "Rh(111)", "about": "Part of a network of reactions for the thermal atomic layer deposition of Rh on itself. The slab was cut from the crystal at rev-vdW-DF2's lattice (a = 3.811 Å), and is 6.6 Å thick, with its lowest 50% of atoms held. In rev-vdW-DF2's tests of this slab with Cl, CO and an adatom, a finer k-mesh than the energies' moved an energy of adsorption by up to 0.01 eV (0.6%), a wider cell (where the site was the same) by 0.04 eV (2.1%), and more held layers by 0.06 eV (3.0%), where the percentages are of those energies' mean size. The clean slab has no moment in rev-vdW-DF2, but r²SCAN+rVV10 has a magnetic state that is 3 meV an atom lower, which isn't used.", "method": "Plane-wave PAW DFT in our DFT code. rev-vdW-DF2 made the structures and vibrations, from starts that learned potentials proposed, and r²SCAN+rVV10, optB88-vdW and RPBE are single points on those structures. optB88-vdW is close kin to rev-vdW-DF2, so their agreement shows little. RPBE has no dispersion, so it binds large fragments too weakly, to the slab and to each other. A star marks what is adsorbed. Energies are electronic, with no zero-point energy unless they say so. PET-MAD ran with D3 dispersion. The slab is Rh100, with its lowest 50 atoms held, in a cell of 1.57 nm² by 27.5 Å, with a dipole correction. Its k-mesh is 2×2 shifted for structures and 3×3 for energies, which are extrapolated from a Gaussian smearing of 0.2 eV. Each energy had a search for lower electronic states. rev-vdW-DF2's also tested for a magnet, and the other methods have spin only where it found one. In a bond or a structure the slab's atoms are marked (s) and the layer's (l), and z is from the slab's highest atom under the layer alone. Atoms count as bonded within 1.22 times the sum of their covalent radii plus 0.1 Å, and hollows of different stacking aren't told apart. Wavenumbers are with the slab held still, so by the reduced mass the stretch of a bond to one of its atoms is too low, by up to about half where that atom is much the lighter. The layer is held still too, so the stretch of a heavy atom's bond to one of its light atoms can be several times too low. The layer's copies are spectators, and whatever the equation names is added to them. Every structure has that same count, which stay whole on the slab but are arranged anew, and its energy is taken against the layer alone, as its own search arranged it, which needn't be the lowest way. What is added can squeeze the spectators into the rest of a small cell, which can cost more than on a wide face at this coverage. Only a metal atom that is added, bare or in a complex, may bond to spectators, and not if one of its ligands is their like. Any other bond to one counts as another species, and so as another step. Whether such a layer would form, or last at a process's temperature, isn't tested here. Each reactant and product is at its lowest found, in a cell of its own with the whole layer. But Rh(CH2CHCH2)3* was sought by landing the free molecule, so a lower form may lie behind a barrier. A path may pass through such a form, and the values still count from the given one.", "the_layer_alone_in_rev-vdW-DF2": {"copies_by_their_bonds": {"H to 3 Rh": 8}}, "search": "The learned potential PET-MAD began 18 scans and 40 guesses with the bonds half made, tried tops in 64 further arrangements of the spectators, and refined the lowest. A further search put DFT's top on the clean face among the spectators. Another search began from a low pose of Rh(CH2CHCH2)3* that DFT had relaxed. DFT tried only the lowest few paths, and a lower one may exist. Moves between sites, of the spectators too, are taken to be faster than the step.", "known_errors": ["Against 15 barriers of small molecules on Ru, Rh, Ir and NiAl, derived from measurements (three are those of functionals that match molecular beams, one of them RPBE), the mean absolute error was 0.41 eV (46% of the mean size) in rev-vdW-DF2, 0.50 (55%) in r²SCAN+rVV10, 0.35 (39%) in optB88-vdW and 0.16 (18%) in RPBE. On average rev-vdW-DF2 put the 7 from the gas 0.56 eV (77%) too low, the 5 splittings on the surface 0.29 eV (31%) too low and the 3 recombinations 0.28 eV (22%) too high. In rev-vdW-DF2, 29 differences between them of over 0.2 eV (0.87 on average) were 58% off, and 86% had the right sign. So rev-vdW-DF2 missed our pass mark (0.2 eV and 25%, with differences under 50% off and 85% right in sign). RPBE met it. Trends between faces are barely tested. No measured case had a halogen, a precursor or a large ligand, or was on Mo or a silicide.", "In all 26 whole reactions that were checked against tabulated enthalpies (of metal halides, carbonyls and RuO₄), all four methods put the way from the gaseous precursor to the film too far uphill, by a mean 1.6 to 1.9 eV a molecule (47% to 57% of the mean size). Their spread doesn't show this error, and how it's shared among the steps is unknown.", "That check is of clean faces. Among spectators only two values were checked, water's binding among O on Ru and CO's barrier to burning among O on Rh (with 0.44 of a layer, against the measured 0.5), and the mean absolute error was 0.18 eV (20% of the mean size) in rev-vdW-DF2, 0.33 (37%) in r²SCAN+rVV10, 0.18 (21%) in optB88-vdW and 0.27 (30%) in RPBE. These are too few for a pass.", "A lower arrangement may exist. A fragment that is no step's reactant has seldom had such a start.", "Of 161 random states and tops on covered faces, a search twice as long from another seed found one lower by over 0.1 eV for 29 (18%), by 1.12 eV at most, and only a higher one for 25. It found one for 1 of the 2 that had none.", "In 14 random cases with no spin in the narrower cells, VASP's r²SCAN+rVV10 gave the saddles' heights over their two ends within 0.008 eV of this program's on average (1.0% of their mean size), and 0.04 eV at worst."], "outcome": "The top is a saddle that was converged on DFT's forces, with a negative curvature along its mode. DFT relaxations from its two sides gave the structures before and after it. Those could stop at 0.05 eV/Å, so either may be a shelf and no true minimum.", "top_above_the_reactants_eV": {"covered": {"rev-vdW-DF2": 0.19, "r²SCAN+rVV10": 0.19, "optB88-vdW": 0.23, "RPBE": 0.21, "range": "0.04 eV, 20% of their mean size (0.04 eV without RPBE)"}, "clean": {"rev-vdW-DF2": 0.2, "r²SCAN+rVV10": 0.2, "optB88-vdW": 0.23, "RPBE": 0.22}}, "top_above_the_free_molecule_eV": {"covered": {"rev-vdW-DF2": -2.59, "r²SCAN+rVV10": -3.14, "optB88-vdW": -2.53, "RPBE": 0.14, "range": "3.28 eV, 156% of their mean size (0.61 eV without RPBE)", "signs": "differ, but only by RPBE's"}, "clean": {"rev-vdW-DF2": -2.67, "r²SCAN+rVV10": -3.19, "optB88-vdW": -2.61, "RPBE": 0.0}}, "rise_of_the_top_from_the_clean_face_eV": {"rev-vdW-DF2": 0.07, "r²SCAN+rVV10": 0.05, "optB88-vdW": 0.08, "RPBE": 0.14, "range": "0.09 eV, of values near zero (0.03 eV without RPBE)", "signs": "agree"}, "rates": {"about": "By transition-state theory, at kT/h over the highest in free energy of the top and the two sides, with no tunnelling, diffusion or count of equivalent paths. Where two fragments meet, a constant is per site, and is to be multiplied by both coverages. The adsorbate's atoms vibrate harmonically on a rigid slab, with imaginary modes and those under 50 cm⁻¹ raised to that, which understates the entropy of what is loosely bound. They leave out the layer's own vibrations and the entropy of its arrangements. The products apart have no energy here, so no rise to them is counted.", "°C": [200, 300, 400], "forward": {"rev-vdW-DF2_zero_point_change_to_the_top_eV": -0.11, "rev-vdW-DF2_prefactor_over_the_top_at_300_°C_per_s": "1.1e+13", "log10_rate_constant_per_s": {"rev-vdW-DF2": [12.0, 12.3, 12.5], "r²SCAN+rVV10": [12.0, 12.3, 12.5], "optB88-vdW": [11.6, 11.9, 12.2], "RPBE": [11.9, 12.2, 12.3], "range": [0.4, 0.4, 0.3], "range_without_RPBE": [0.4, 0.4, 0.3]}}, "from_the_gas": {"about": "Of an ideal gas that is trapped at every collision, and then either leaves or takes this step, on 15 sites a nm². It assumes a free way to where the path begins, which may be a ready hole in the layer, so the real chance may be orders of magnitude lower.", "collisions_per_site_and_s_at_10_Pa": [5400.0, 4900.0, 4500.0], "log10_chance_per_collision_if_the_way_in_is_free": {"rev-vdW-DF2": [0.0, 0.0, 0.0], "r²SCAN+rVV10": [0.0, 0.0, 0.0], "optB88-vdW": [0.0, 0.0, 0.0], "RPBE": [-6.0, -5.9, -5.9], "range": [6.0, 5.9, 5.9], "range_without_RPBE": [0.0, 0.0, 0.0]}}}, "in_rev-vdW-DF2": {"apart": {"Rh(CH2CHCH2)3*": "Rh to 3 Rh; C to 1 Rh (×3); C to 2 Rh; H to 1 Rh", "H*": "H to 3 Rh"}, "along_the_path": {"before": {"eV_against_the_top_on_the_structures_mesh": -0.21, "parting_C23–H24_Å": 1.18, "bonded": "Rh to 3 Rh; C to 1 Rh (×3); C to 2 Rh; H to 1 Rh"}, "top": {"eV_against_the_top_on_the_structures_mesh": 0.0, "parting_C23–H24_Å": 1.57, "bonded": "Rh to 3 Rh; C to 1 Rh (×3); C to 2 Rh; H to 1 Rh"}, "after": {"eV_against_the_top_on_the_structures_mesh": -0.62, "parting_C23–H24_Å": 2.99, "bonded": "Rh to 3 Rh; C to 1 Rh (×3); C to 2 Rh; H to 3 Rh"}}, "at_the_top": {"bonds_to_the_slab_Å": {"Rh1–Rh(s)": [2.61, 2.63, 2.67], "C7–Rh(s)": [2.11], "C10–Rh(s)": [2.12], "C18–Rh(s)": [2.09], "C23–Rh(s)": [2.12, 2.17], "H24–Rh(s)": [1.61]}, "own_bonds_Å": {"Rh1–C2": 2.18, "Rh1–C5": 2.27, "C2–C5": 1.41, "C5–C7": 1.47, "Rh1–C13": 2.21, "C10–C13": 1.48, "Rh1–C15": 2.14, "C13–C15": 1.42, "Rh1–C21": 2.22, "C18–C21": 1.49, "C21–C23": 1.46}, "bader_charge_e": -0.2, "bader_charges_e": {"Rh1": 0.36, "C2": -0.09, "C5": -0.06, "C7": -0.1, "C10": -0.11, "C13": -0.06, "C15": -0.09, "C18": -0.11, "C21": -0.05, "C23": -0.21}, "work_function_eV": {"the_layer_alone": 5.48, "with_it": 4.59}, "wavenumbers_cm-1": "734i 65 85 89 117 145 159 167 190 204 224 232 262 299 334 367 388 399 404 410 422 472 495 509 511 565 619 623 632 737 767 802 868 879 883 914 920 934 947 971 980 993 994 1012 1018 1041 1102 1160 1166 1192 1207 1214 1284 1346 1354 1370 1385 1397 1456 1468 1883 2839 2891 2893 2937 2964 2974 2976 2987 3003 3008 3017 3019 3089 3092", "to_the_nearest_spectators_Å": ["H11–H(l) 2.81", "H24–H(l) 3.11", "H8–H(l) 3.21"], "structure_Å": "Rh1 0.00 0.00 2.08; C2 -1.12 0.64 3.84; H3 -1.89 -0.07 4.12; H4 -0.41 0.88 4.64; C5 -1.41 1.60 2.85; H6 -0.80 2.51 2.81; C7 -2.72 1.69 2.19; H8 -3.16 2.69 2.33; H9 -3.42 0.92 2.52; C10 2.88 1.41 2.21; H11 3.15 2.45 2.46; H12 3.76 0.76 2.30; C13 1.75 0.94 3.05; H14 1.29 1.72 3.66; C15 1.60 -0.41 3.45; H16 2.28 -1.16 3.03; H17 1.19 -0.65 4.43; C18 0.06 -3.13 2.08; H19 1.07 -3.13 2.51; H20 -0.41 -4.11 2.31; C21 -0.81 -2.02 2.53; H22 -0.92 -1.94 3.63; C23 -2.01 -1.78 1.75; H24 -2.74 -3.17 1.72; H25 -2.82 -1.26 2.29; Rh(s) -1.38 -0.76 0.00; Rh(s) 1.37 -0.77 -0.02; Rh(s) 0.01 1.59 -0.06; Rh(s) -2.68 1.59 0.08; Rh(s) 2.68 1.56 0.11; Rh(s) 0.07 -3.11 -0.01; Rh(s) -2.67 -3.06 0.12; H(l) 5.41 3.13 0.95; H(l) -2.66 -6.18 0.96; H(l) -4.06 5.46 0.96"}}, "doubts": ["The barrier to getting through the layer from the gas has no estimate here, and may be what limits this step.", "Some of these results are doubtful; see the notes after them."], "notes_on_the_results": {"doubts": ["On PET-MAD 8 of 64 starts of Rh(CH2CHCH2)3* on the clean face broke up, so it may split as it lands. Its state is only the lowest that stayed whole."]}, "run_times": ["a search for a fragment's layers with the learned potential PET-MAD (137 atoms): 1,607 s on 16 vCPUs (AMD EPYC).", "anneals by molecular dynamics, and relaxations with a learned potential, and not DFT (108 atoms): 67 s on one shared H100.", "relaxations with a learned potential, and not DFT (108 atoms): 1 s on one shared H100.", "rev-vdW-DF2 relaxation of a slab in our DFT code, 4 runs (108 atoms): 54 to 100 s each on 16 vCPUs (AMD EPYC, Intel Xeon).", "rev-vdW-DF2 single point on a slab in our DFT code, with a search for lower electronic states, 4 runs (108 to 133 atoms): 49 to 2,611 s each on 16 vCPUs (AMD EPYC, AMD EPYC 9755).", "a search for a fragment's poses with the learned potential PET-MAD (125 atoms): 641 s on 16 vCPUs (AMD EPYC).", "a search for a step's saddles with the learned potential PET-MAD, 4 runs (125 to 133 atoms): 480 to 2,700 s each on 16 vCPUs (AMD EPYC, Intel Xeon).", "a search for a fragment's poses among spectators with the learned potential PET-MAD (133 atoms): 327 s on 16 vCPUs (AMD EPYC).", "rev-vdW-DF2 search for a saddle and its ends in our DFT code, with the learned potential PET-MAD choosing the steps, 4 runs (133 atoms): 1,781 to 4,343 s each on 16 vCPUs (AMD EPYC).", "r²SCAN+rVV10 single point on a slab in our DFT code, with a search for lower electronic states, 2 runs (108 to 133 atoms): 271 to 943 s each on 16 vCPUs (AMD EPYC, AMD EPYC 9755).", "optB88-vdW single point on a slab in our DFT code, with a search for lower electronic states, 2 runs (108 to 133 atoms): 90 to 325 s each on 16 vCPUs (AMD EPYC, AMD EPYC 9755).", "RPBE single point on a slab in our DFT code, with a search for lower electronic states, 2 runs (108 to 133 atoms): 100 to 236 s each on 16 vCPUs (AMD EPYC, AMD EPYC 9755).", "rev-vdW-DF2 force constants of an adsorbate by finite differences in our DFT code, 5 runs (133 atoms): 2,730 to 3,425 s each on 16 vCPUs (AMD EPYC 9755)."]}